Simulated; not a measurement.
{"formula": "Y2S3", "space_group": "Pnma", "property": "point defect", "of": {"defect": "Y vacancy", "site": ["Y", "4c", 0.1916, 0.25, 0.5046]}, "method": {"name": "r²SCAN supercell at one k-point, searched from several starting structures in PBEsol, corrected for its size, and set against HSE06's band edges", "program": "VASP 6.6.1, with our DFT code for the band edges and the permittivity, and pydefect 0.10.1 for the correction"}, "notes": ["At a charge of −1 or above, the vacancy's holes can bond the anions around it in many ways. So further starting structures brought those anions together, or moved one towards the empty site. The most promising new structures, if any, were also relaxed in r²SCAN, and count where it finds them clearly lower. A still lower one isn't ruled out.", "Only the nearest neighbours are listed, so longer bonds may be left out.", "The remaining notes are on the crystal's structure and ground state.", "A real form can lie above another if it is made at high pressure or temperature. DFT can also misrank two forms, as r²SCAN puts rutile above anatase, and hcp Co above bcc."], "caution": "The crystal's structure or ground state is in some doubt; see the notes after the results.", "values": {"host_band_gap_eV": 1.45, "stable_charges": [1, -3], "further_charges_may_be_stable": true, "transition_levels": [{"charges": "+1/-3", "above_valence_band_eV": 0.92, "below_conduction_band_eV": 0.53}], "formation_energy_with_fermi_level_at_valence_band_top_eV": {"+1": 1.34, "-1": 3.28, "-3": 5.02}, "formation_energy_with_fermi_level_in_mid_gap_eV": 2.07, "growth_for_these_energies": {"favours_the_defect": "most", "chemical_potentials_from_elements_at_0_K_eV": {"Y": -5.88}, "in_equilibrium_with": ["solid YS₂ from OQMD"]}, "opposite_growth": {"chemical_potentials_from_elements_at_0_K_eV": {"Y": -2.62}, "in_equilibrium_with": ["solid Y₁₅S₂₂ (structure by analogy)"], "adds_to_formation_energy_eV": 3.26}}, "structure": {"cell": {"a": 10.638, "b": 3.872, "c": 10.512}, "sites": [["Y", "4c", 0.0099, 0.25, 0.1869], ["Y", "4c", 0.1916, 0.25, 0.5046], ["S", "4c", 0.1188, 0.25, 0.9445], ["S", "4c", 0.273, 0.25, 0.1949], ["S", "4c", 0.4535, 0.25, 0.8729]], "relaxed_in": "r²SCAN", "starting_structure": "a calculated one from the Materials Project"}, "ground_state": {"method": "r²SCAN", "program": "our DFT code", "energy_above_hull_meV_per_atom": 17, "magnetic_order": "none"}, "notes_on_the_results": {"notes": ["Charges from +1 to −3 were calculated, in a supercell of 60 atoms whose images lie 10.5 Å apart. There, at one mean-value k-point, away from Γ, VASP relaxed 38 defect structures with PBEsol, and then, with r²SCAN, the best at each charge that the defect held. A relaxation stops, often at its first step in the second functional, once it is predicted to gain under 4 meV more in the first or 8 meV in the second, and that gain is counted. One that runs out of steps may have up to 50 meV left. The size correction (after Kumagai and Oba) uses a static permittivity of 16.5 to 18.2 by axis. Of two sites it is on the one that is lowest at a charge of −3, by 0.07 eV in PBEsol. Its other charges were started only there, and on another site its levels may differ.", "Aligned by the mean electrostatic potential, HSE06's valence-band top lies 0.37 eV below r²SCAN's, and its conduction-band bottom 0.08 eV above r²SCAN's, whose gap is 1.00 eV with the supercell's settings. Unless it is said below, a deep level stays put while those edges move, so its depth changes by that edge's shift.", "The level (+1/−3) is where those two charges cross, but the charge −2 may be stable between them, since its hole might trap itself in so polar a crystal, and no distortion that would trap it was calculated. Whatever that state's energy, the charges −1 and −3 cross 0.87 eV above the valence-band top and 0.58 eV below the conduction-band bottom. The charge of +1 may not be stable at all, since the state at a charge of −2 may lie lower.", "At a charge of −3, its 8 nearest S (at first 2.81 to 3.37 Å away) move about 0.1 Å outwards. At a charge of +1, one S atom nearby moves 2.3 Å towards the site, and then has 2 S at 2.10 Å.", "At a charge of −1 it or the atoms near it can rearrange, but the best such structure that was found misses being stable by 0.10 eV where it comes nearest: its 8 nearest S (at first 2.81 to 3.37 Å away) move by up to 0.2 Å outwards and 0.5 Å inwards, and two S have formed a bond of 2.10 Å.", "These further numbers aren't settled. By r²SCAN's own states, at +1, −1 and −3, (+1/−3) lies 0.53 eV below the conduction-band bottom. With a calculated band mass of 0.64 free-electron masses, a hydrogen-like model would bind the hole at a charge of −2 by roughly 0.26 eV, though it doesn't hold for so tight an orbit.", "The remaining notes are on the crystal's structure and ground state.", "The crystal lies 17 meV per atom above another structure of this formula, one built by analogy with a form of Tm₂S₃, in space group Ia-3.", "Another structure of this formula, a measured one (COD 4030479) in space group P2_1/m, lies 7 meV per atom below the crystal.", "At its size, the gap in r²SCAN is typically 20 to 40% too narrow, by our tests, and can be under half the real one."], "on_the_method": {"known_error": "This sort of defect wasn't checked systematically, but donors' levels deeper than 0.1 eV were 0.4 eV from measured ones on average, and anion vacancies' 0.6 eV; formation energies were 0.5 eV off for Schottky and Frenkel pairs, nearly all in halides, and a like calculation of neutral oxygen vacancies was 0.8 eV off."}}, "run_times": {"this_property": ["Our DFT code, r²SCAN single point (20 atoms, 24 k-points): 11 s on 4 vCPUs (Intel Xeon).", "Our DFT code, HSE06 single point (20 atoms, 32 k-points): 57 s on 32 vCPUs (Intel Xeon).", "Our DFT code, r²SCAN single point with band energies (20 atoms, 48 k-points, bands at 4 k-points): 18 s on 4 vCPUs (Intel Xeon).", "Our DFT code, r²SCAN DFPT Γ-point phonons, permittivity and Born charges with their ground state (20 atoms, 72 k-points, further k-points of its own for the field's response): 2.7 min on 16 vCPUs (AMD EPYC).", "pydefect, finite-size charge corrections, 38 runs: 1 to 4 s each on 4 vCPUs (AMD EPYC), summing to 90 s.", "Its runs, timed or not, include those on the perfect crystal, and any on an element, but not those behind its hull of competing phases."]}}